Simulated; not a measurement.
{"material": "amorphous Zn₄₆Al₂₇Hf₁₅In₁₂ oxide", "family": "amorphous oxide semiconductors", "design": {"base": "Zn", "second": "In", "second_percent": 12, "third": "Al", "third_percent": 27, "fourth": "Hf", "fourth_percent": 15}, "nominal_atomic_percent": {"Al": 11.51, "Hf": 6.4, "In": 5.12, "O": 57.36, "Zn": 19.62}, "method": "The learned potential PET-MAD-S 1.6 cooled 6 melts of about 96 atoms (starting temperature 3000 to 3600 K) at 66 to 78 K/ps, with its pressure corrected to DFT's, to 45% of their starting temperature, and then to 300 K in a few ps. r²SCAN+rVV10 then relaxed each glass's atoms and volume at 0 K. Springs kept the hot anions from pairing. So fast a quench leaves more disorder than a real glass has, and the composition may really crystallise or unmix. VASP then calculated the cells in r²SCAN+rVV10 at one k-point, without spin. A cell counts as relaxed if no force is over 0.15 eV/Å. A learned potential proposes how the ions follow a strain or a field, and directions in which it slides are pinned. That can leave one cell's modulus a fifth too high. The moduli are Voigt's averages, an upper bound. Neighbours are counted within 1.32 times the cation's usual distance to its three nearest anions, and their means are over the cations. The mean bond length averages each kind of bond's median. The formation energy is from the elements' crystals and molecules, whose runs had their own cutoff and k-meshes, with no correction. The electrons' responses are plain r²SCAN's. The spectrum is of independent electrons on a finer mesh, with the empty bands raised by HSE06's shift. Tauc's line is fitted where α is 30,000 to 200,000 per cm, and no gap is given where it ends well below the cells' lowest transitions. The index is at 633 nm, from ε∞ in a finite field, with that spectrum's dispersion.", "check_against_measurements": {"summary": "Against measurements on dense films and bulk glasses of oxides and oxynitrides, this method's mean error, and its root-mean-square error in a change, were: density 1% low and 5% (45 cases); Young's modulus 18% low and 21% (29 cases); index 1% high and 3% (34 cases); dielectric constant κ 3% low and 37% (76 cases); Tauc gap 13% low and 23% (31 cases, and 1 with no value). Over amorphous materials of all sorts, they were 1% high and 2% for 50 bond lengths, and 1% high and 13% for 53 coordination numbers. No formation energy or thermal conductivity was compared.", "properties": {"density": {"bar": "met", "least_change_taken_as_resolved": "12%"}, "Young's modulus": {"bar": "missed, with an error in a change of 21% (23% among films), against a bar of 11% and 64% for predicting no change", "least_change_taken_as_resolved": "26%"}, "refractive index": {"bar": "missed, with an error in a change of 4.1% among films, against a bar of 3.5% and 19% for predicting no change", "least_change_taken_as_resolved": "7%"}, "dielectric constant κ": {"bar": "missed, with an error in a change of 37% (45% among films), against a bar of 15% and 90% for predicting no change", "least_change_taken_as_resolved": "57%"}, "mean bond length": {"bar": "missed, with an error in a change of 2.7% among films, against a bar of 2% and 22% for predicting no change", "least_change_taken_as_resolved": "4%"}, "mean coordination number": {"bar": "missed, with an error in a change of 13% (15% among films), against a bar of 10% and 69% for predicting no change", "least_change_taken_as_resolved": "17%"}}}, "density_g_per_cm3": {"mean": 5.799, "standard_error": 0.089, "cells": 6}, "youngs_modulus_gpa": {"mean": 110.215, "standard_error": 5.987, "cells": 6}, "refractive_index": {"mean": 1.911, "standard_error": 0.016, "cells": 4}, "static_dielectric_constant": {"mean": 12.698, "standard_error": 0.406, "cells": 4}, "mean_coordination": {"mean": 4.684, "standard_error": 0.047, "cells": 6}, "mean_bond_length_angstrom": {"mean": 1.979, "standard_error": 0.005, "cells": 6}, "formation_energy_ev_per_atom": {"mean": -2.455, "standard_error": 0.01, "cells": 6}, "reuss_lower_bound_on_youngs_modulus_gpa": 99.894, "neighbours": {"Al": {"O": {"number": 4.348, "median_distance_angstrom": 1.784}}, "Hf": {"O": {"number": 6.162, "median_distance_angstrom": 2.098}}, "In": {"O": {"number": 5.267, "median_distance_angstrom": 2.132}}, "O": {"Al": {"number": 0.864, "median_distance_angstrom": 1.784}, "Hf": {"number": 0.687, "median_distance_angstrom": 2.098}, "In": {"number": 0.476, "median_distance_angstrom": 2.132}, "Zn": {"number": 1.458, "median_distance_angstrom": 1.988}}, "Zn": {"O": {"number": 4.246, "median_distance_angstrom": 1.988}}}, "notes_on_the_results": {"remarks": ["HSE06's highest filled and lowest empty levels at Γ, which may be a defect's, lie 3.40, 3.17, 3.36, 3.09 eV apart in the cells. It puts the six levels on each side of the gap 1.24 eV further apart, on average, than r²SCAN does.", "No Tauc gap is given, since the fitted line ends below the cells' lowest transitions.", "The cells' own indices are 1.925, 1.919, 1.936, 1.865, and those cells' mean density is 5.722 g/cm³."]}, "run_times": ["melt and quench on the learned potential PET-MAD-S 1.6 (with VASP's single points, to correct its pressure), 6 runs (96 to 99 atoms): 1,703 to 3,524 s each on 16 vCPUs (AMD EPYC, Intel Xeon).", "r²SCAN+rVV10 relaxation in VASP, 6 runs (96 to 99 atoms): 576 to 3,754 s each on 16 vCPUs (AMD EPYC, Intel Xeon).", "r²SCAN response to a field in VASP, 4 runs (96 to 99 atoms): 1,487 to 3,943 s each on 16 vCPUs (AMD EPYC).", "r²SCAN+rVV10 force constants in VASP, 4 runs (96 to 99 atoms): 1,239 to 6,516 s each on 16 vCPUs (AMD EPYC, Intel Xeon).", "r²SCAN+rVV10 elastic constants in VASP, 6 runs (96 to 99 atoms): 1,910 to 4,744 s each on 16 vCPUs (AMD EPYC, Intel Xeon).", "HSE06 levels in VASP, 4 runs (96 to 99 atoms): 142 to 299 s each on 16 vCPUs (AMD EPYC, Intel Xeon).", "r²SCAN optical spectrum in VASP, 4 runs (96 to 99 atoms): 1,187 to 1,824 s each on 16 vCPUs (AMD EPYC, Intel Xeon)."]}